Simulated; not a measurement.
{"formula": "Zr3PtC", "space_group": "Cmcm", "property": "plasma frequency and Fermi velocity", "method": {"name": "r²SCAN", "program": "The DFT code and BoltzTraP2 26.3.1", "known_error": "In our tests on 28 metals, its plasma frequencies missed the measured ones by 13% in the median and were mostly too high, most of all in the magnets Fe and FeSn, at 1.7 and 2.6 times the measured."}, "notes": ["BoltzTraP2 interpolated the bands from 551 irreducible k-points. The sums over the Fermi surface are at 300 K, without spin–orbit coupling. The plasma frequency is Drude's, unscreened. All electrons are taken to have one mean free path λ, which isn't calculated. Correlations that make electrons heavier are left out."], "structure": {"cell": {"a": 3.37, "b": 11.694, "c": 8.983}, "sites": [["Zr", "4c", 0, 0.0588, 0.25], ["Zr", "8f", 0, 0.3721, 0.0594], ["Pt", "4c", 0, 0.7481, 0.25], ["C", "4a", 0, 0, 0]], "relaxed_in": "r²SCAN", "starting_structure": "a calculated one from the Alexandria database"}, "values": {"plasma_frequency_eV": 2.94, "rms_fermi_velocity_1e5_m_per_s": 3.37, "resistivity_times_mean_free_path_1e-16_ohm_m2": 20.6, "lowest_plasma_frequency_eV": 2.19, "highest_plasma_frequency_eV": 3.75, "resistivity_times_mean_free_path_along_best_axis_1e-16_ohm_m2": 13.1, "resistivity_times_mean_free_path_along_worst_axis_1e-16_ohm_m2": 36.6}, "ground_state": {"method": "r²SCAN", "program": "dft", "energy_above_hull_meV_per_atom": 0, "magnetic_order": "none"}, "notes_on_the_results": {"notes": ["The plasma frequency is 3.75 eV along a, 2.67 along c and 2.19 along b, with a root mean square of 2.94. On their own k-mesh, these sums have 0.52 states per eV and atom at the Fermi level.", "The resistivity times λ is 13.1 × 10⁻¹⁶ Ω m² along a, 23.8 along c and 36.6 along b, with a harmonic mean of 20.6."]}, "run_times": {"this_property": ["r²SCAN single point with band energies, 5 runs (10 atoms, 288 k-points): from 10 s (bands at 88 k-points) to 16 s (bands at 551 k-points) on 16 vCPUs (AMD EPYC), summing to 66 s.", "BoltzTraP2, band interpolation and Boltzmann transport, 3 runs (10 atoms, 8 bands): from 3 s (88 irreducible k-points) to 5 s (551 irreducible k-points) on 4 vCPUs (AMD EPYC), summing to 11 s.", "Together these used 18 vCPU-minutes."]}}